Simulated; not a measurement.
{"formula": "Ba6Pd2As", "space_group": "C2/m", "property": "magnetic ground state among collinear orders", "method": {"name": "r²SCAN+rVV10", "program": "dft", "known_error": "On metals with no moment on V to Ni or in an f shell in our tests, it told rightly whether a magnet has a net moment or is an antiferromagnet in 4 of 7, gave moments to 7 of 18 that have no magnetic order, and made weak magnets' moments several times too large. Its competing phases and elements may have used any of our builds. Put on one zero, their energies agreed within 0.13 meV per atom in nine of ten, but about one magnetic run in fifty ended in another state."}, "notes": ["The moments are spins alone, and a site's is that within a sphere whose radius is about 0.4 of its atom's shortest bond.", "A label such as Ba3 counts that element's sites, in the structure's order.", "The polarisation is averaged over about 0.1 eV."], "caution": "Some of these results are doubtful; see the notes after them.", "values": {"magnetic_order": "ferromagnetic", "kind_of_order_is_decided_in_this_method": false, "net_moment_μB_per_formula_unit": 0.59, "magnetisation_T": 0.016, "site_moments_μB": {"Ba3": 0.03}, "spin_polarisation_at_fermi_level_percent": 20, "list_of_orders": [{"order": "parallel spins", "energy_meV_per_magnetic_atom": 0}, {"order": "no moments", "energy_meV_per_magnetic_atom": 12.4}]}, "structure": {"cell": {"a": 17.708, "b": 4.602, "c": 11.005, "beta": 105.86}, "sites": [["Ba", "4i", 0.0397, 0, 0.3034], ["Ba", "4i", 0.2963, 0, 0.3691], ["Ba", "4i", 0.3695, 0, 0.9611], ["Pd", "4i", 0.3308, 0, 0.6627], ["As", "2a", 0, 0, 0]], "relaxed_in": "r²SCAN+rVV10", "starting_structure": "a calculated one from the Alexandria database"}, "ground_state": {"method": "r²SCAN+rVV10", "program": "dft", "energy_above_hull_meV_per_atom": 53}, "notes_on_the_results": {"notes": ["By their coarse meshes of k-points, the list's energies can be several meV off.", "The magnetic order is undecided, since no order with opposed spins was tried. The values are for parallel spins. DFT often gives a metal weak moments that the real one lacks, so this one's may not be real.", "This is the lowest state found from two collinear starts. The list's distances and energies, per magnetic atom, are from rougher runs with fewer k-points, on the structure relaxed from parallel spins. With the two compared states relaxed and with the full k-points, the best other state lies 10.7 meV per magnetic atom higher. Most of the moment lies outside the spheres of the atoms that count as magnetic, so these energies aren't couplings between those atoms' spins. The atoms that count as magnetic here are 1/3 of the Ba and all of the As."]}}